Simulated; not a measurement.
{"formula": "CuSnF6", "space_group": "P-1", "property": "refractive index and optical absorption", "method": {"name": "r²SCAN by independent particles, moved to HSE06's gap, without excitons, local fields, phonons or spin–orbit coupling", "program": "dft", "known_error": "We have no test on magnets, and in our tests on 54 other crystals with direct gaps over 1.2 eV, it missed the refractive index measured below the gap by 3% on average."}, "notes": ["The onsets share the error of HSE06's gap. In our tests on 44 magnetic insulators of 3d metals, HSE06 missed the measured gap, mostly an edge of absorption, by 0.7 eV on average, and was usually too wide.", "The remaining notes are on the crystal's structure and ground state.", "r²SCAN can choose the wrong magnetic order, or give one to a crystal that really has none."], "caution": "Some of these results are doubtful; see the notes after them.", "structure": {"cell": {"a": 5.024, "b": 5.081, "c": 5.405, "alpha": 63.18, "beta": 89.67, "gamma": 62.09}, "sites": [["Cu", "1a", 0, 0, 0], ["Sn", "1f", 0.5, 0, 0.5], ["F", "2i", 0.1216, 0.1245, 0.2482], ["F", "2i", 0.2431, 0.1372, 0.7515], ["F", "2i", 0.4059, 0.4702, 0.2645]], "relaxed_in": "r²SCAN", "starting_structure": "a calculated one from the Materials Project"}, "values": {"refractive_index_at_long_wavelengths": 1.47, "electronic_permittivity": 2.15, "refractive_index_at_589_nm": 1.48, "refractive_index_at_589_nm_by_polarisation": {"at 50° from a": 1.46, "at 35° from b": 1.48, "at 55° from c": 1.49}, "birefringence_at_long_wavelengths": 0.024, "birefringence_at_589_nm": 0.026, "abbe_number": 72, "onset_of_direct_absorption_at_1_per_μm_eV": 4.67, "onset_above_band_gap_eV": 0.01, "onset_of_direct_absorption_at_10_per_μm_eV": 4.71, "direct_absorption_at_589_nm_per_μm": 0, "efficiency_of_an_ideal_solar_cell_0.5_μm_thick_by_direct_absorption_percent": 0.0}, "ground_state": {"method": "r²SCAN", "program": "dft", "energy_above_hull_meV_per_atom": 0, "magnetic_order": "antiferromagnetic", "kind_of_order_is_decided_in_this_method": false}, "notes_on_the_results": {"notes": ["Every transition is moved up by 3.43 eV, which makes the least direct gap 4.67 eV, as in HSE06. That is also its band gap, to within 0.02 eV.", "The transition across r²SCAN's least direct gap is forbidden or nearly so: its Kane energy 2|p|²/m is under 0.01 eV. No transition at that point up to 3.0 eV higher has a mean Kane energy of 1 eV. But absorption is strong just above that gap, so the transition across the least direct gap doesn't describe the edge.", "Some polarisation reaches 1 per μm at 4.67 eV, and each has done so by 5.53 eV. But they don't all reach it at once until 6.43 eV.", "Up to 12 eV, the mean ε₂, smoothed, has 5 peaks, of which the lowest in energy and the most prominent are 0.17 at 6.4 eV, 0.87 at 8.3 eV, 0.99 at 10.0 eV and 1.1 at 10.7 eV.", "The shift exceeds the gap that it corrects, so the strength of the absorption near the edge is uncertain. Where that absorption is strong, the index is uncertain too, even at long wavelengths. In a magnet one shift for all transitions is crude, and those within an ion's own shell, which colour many such crystals, are missing.", "The remaining notes are on the crystal's structure and ground state.", "The crystal's relaxation began in space group R-3 with 8 atoms in the primitive cell, and didn't keep that symmetry.", "The magnetic order is undecided, since the lowest states are too close to rank with confidence.", "Without a U, the gap in r²SCAN of a compound with moments on an open d shell can be several times too narrow."]}, "run_times": {"this_property": ["HSE06 single point with band energies (16 atoms, 32 k-points, bands at 2 k-points, spin-polarised): 66 s on 16 vCPUs (AMD EPYC).", "r²SCAN single point with independent-particle optics, 2 runs (16 atoms, 256 k-points, spin-polarised): 77 s (1 k-point for the optics, 21 empty bands) and 15 min (47 empty bands) on 16 vCPUs.", "Together these used 4.8 vCPU-hours."]}}